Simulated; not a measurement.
{"formula": "Na6Be8O11", "space_group": "P-1", "property": "Seebeck coefficient against doping and temperature", "of": {"carriers": "electrons"}, "method": {"name": "Boltzmann equation at a constant relaxation time, on r²SCAN's bands with spin–orbit coupling", "program": "The DFT code and BoltzTraP2 26.3.1", "known_error": "In our only tests with gaps over 1 eV in r²SCAN, on three oxides and TiCoSb, whose gaps reach 2.2 eV, it fell short of all 14 measured coefficients, typically by a third."}, "notes": ["BoltzTraP2 interpolated the bands from 360 k-points that symmetry leaves distinct, and misses further points near the edges by about 1 meV.", "Each mass is that of one parabolic band with as many electrons and the same conductivity or Seebeck coefficient.", "The values without an axis are for grains of all orientations side by side. In so low a symmetry the axes are the conductivity's principal ones, which are found anew at each doping and temperature.", "While one sign of carrier conducts, the coefficient depends on how the relaxation time changes with energy, and not on its length. The second set of values has scattering in proportion to the density of states, which in doped crystals missed measurements by more, nearly always falling short, and sometimes had the wrong sign.", "The highest power factor is sought among the dopings of 10¹⁷ to 10²¹ per cm³ that give the coefficient the carriers' own sign, and leave the Fermi level within 0.5 eV of the gap.", "Doping only moves the Fermi level in the static crystal's bands, which is crude at 10²¹ per cm³. Phonon drag and polarons are left out, and whether the crystal can be so doped or so heated isn't calculated.", "The remaining notes are on the crystal's structure and ground state.", "The gap in r²SCAN is typically 20 to 30% too narrow, by our tests."], "caution": "Some of these results are doubtful; see the notes after them.", "values": {"net_doping_per_cm3": [1e+18, 1e+19, 1e+20, 1e+21], "seebeck_coefficient_microvolt_per_K": {"300 K": [-424, -232, -79, null], "600 K": [-515, -319, -140, null], "900 K": [-569, -372, -185, -51]}, "seebeck_coefficient_with_scattering_by_density_of_states_microvolt_per_K": {"300 K": [-373, -186, -51, null], "600 K": [-463, -269, -98, null], "900 K": [-514, -318, -134, -12]}, "seebeck_coefficient_by_axis_microvolt_per_K": {"best conducting": {"300 K": [-425, -233, -81, null], "600 K": [-517, -321, -143, null], "900 K": [-573, -376, -190, -67]}, "second": {"300 K": [-423, -231, -78, null], "600 K": [-513, -317, -139, null], "900 K": [-566, -369, -182, -52]}, "third": {"300 K": [-423, -231, -78, null], "600 K": [-513, -317, -138, null], "900 K": [-565, -368, -179, -14]}}, "conductivity_over_relaxation_time_1e18_per_ohm_m_s": {"300 K": [0.048, 0.47, 4.5, null], "600 K": [0.046, 0.46, 4.4, null], "900 K": [0.044, 0.43, 4.2, 31]}, "conductivity_over_relaxation_time_by_axis_1e18_per_ohm_m_s": {"best conducting": {"300 K": [0.059, 0.59, 5.7, null], "600 K": [0.057, 0.57, 5.6, null], "900 K": [0.055, 0.55, 5.4, 46]}, "second": {"300 K": [0.044, 0.43, 4.1, null], "600 K": [0.042, 0.41, 4.0, null], "900 K": [0.039, 0.39, 3.7, 27]}, "third": {"300 K": [0.04, 0.4, 3.8, null], "600 K": [0.038, 0.38, 3.6, null], "900 K": [0.036, 0.36, 3.4, 19]}}, "fermi_level_above_the_conduction_band_bottom_eV": {"300 K": [-0.06, 0.0, 0.13, null], "600 K": [-0.18, -0.06, 0.11, null], "900 K": [-0.32, -0.14, 0.08, 0.5]}, "conductivity_mass_in_electron_masses": {"300 K": [0.59, 0.59, 0.62, null], "600 K": [0.62, 0.62, 0.64, null], "900 K": [0.65, 0.65, 0.67, 0.92]}, "seebeck_mass_in_electron_masses": {"300 K": [0.58, 0.58, 0.59, null], "600 K": [0.59, 0.59, 0.6, null], "900 K": [0.6, 0.6, 0.6, 0.58]}, "highest_power_factor_over_relaxation_time_1e10_W_per_m_K2_s": {"300 K": 3.2, "600 K": 8.6, "900 K": 15}, "doping_at_that_power_factor_per_cm3": {"300 K": 4e+19, "600 K": 1e+20, "900 K": 2e+20}, "seebeck_coefficient_at_that_power_factor_microvolt_per_K": {"300 K": -131, "600 K": -135, "900 K": -144}, "gap_of_these_bands_eV": 4.3}, "structure": {"cell": {"a": 5.204, "b": 6.379, "c": 8.228, "alpha": 103.01, "beta": 94.43, "gamma": 103.22}, "sites": [["Na", "2i", 0.0337, 0.2584, 0.5812], ["Na", "2i", 0.1949, 0.7701, 0.7822], ["Na", "2i", 0.2208, 0.3866, 1.0003], ["Be", "2i", 0.1658, 0.9751, 0.1524], ["Be", "2i", 0.4447, 0.429, 0.3638], ["Be", "2i", 0.4642, 0.735, 0.2549], ["Be", "2i", 0.4763, 0.1364, 0.4493], ["O", "1a", 0, 0, 0], ["O", "2i", 0.2136, 0.7462, 0.149], ["O", "2i", 0.2589, 0.1723, 0.3115], ["O", "2i", 0.3311, 0.6124, 0.4914], ["O", "2i", 0.3633, 0.0501, 0.613], ["O", "2i", 0.4273, 0.4762, 0.7814]], "relaxed_in": "r²SCAN", "starting_structure": "a measured one from the Crystallography Open Database"}, "ground_state": {"method": "r²SCAN", "program": "dft", "energy_above_hull_meV_per_atom": 4, "magnetic_order": "none"}, "notes_on_the_results": {"notes": ["The bands have a gap of 4.30 eV, against a gap of 4.30 eV without spin–orbit coupling.", "Within 0.3 eV of their bottom, the conduction bands have minima at Γ (one valley).", "A null Seebeck coefficient at one doping is where the Fermi level would lie over 0.5 eV beyond the gap, which wasn't calculated."]}, "run_times": {"this_property": ["r²SCAN+SOC single point with band energies, 3 runs (25 atoms, 48 k-points): from 35 s (bands at 74 k-points) to 75 s (bands at 246 k-points) on 16 vCPUs (AMD EPYC), summing to 2.5 min.", "BoltzTraP2, band interpolation and Boltzmann transport (25 atoms, 13 bands, 360 irreducible k-points): 7 s on 4 vCPUs (Intel Xeon).", "BoltzTraP2, band interpolation and search for valleys (25 atoms, 13 bands, 360 irreducible k-points): 4 s on 4 vCPUs (AMD EPYC).", "Together these used 40 vCPU-minutes."]}}